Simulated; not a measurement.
{"formula": "Sc4Ru3Ag", "space_group": "P4/mmm", "property": "optical response and colour of a metal", "method": {"name": "r²SCAN", "program": "dft", "known_error": "In our tests on 21 metals, its reflectance near 633 nm missed the measured one by 4 percentage points in the median, but by 19 to 28 in copper, TiN and AuAl₂, and in an earlier test by 38 in VN."}, "notes": ["The spectrum is that of independent particles, without local fields or spin–orbit coupling. The free electrons' damping isn't calculated, but taken as 0.1 eV. The transitions between bands are smeared by 0.1 eV, and their lifetimes, which would smooth peaks and dips, are left out.", "A reflectance is a flat surface's at normal incidence, and the colour is that of its mirror reflection in daylight. They and ε are means over polarisations. The film is free-standing and has that mean ε, and the sunlight is AM1.5G. The sphere is far smaller than the wavelength, and a value for a range is a mean over photon energy. The dip is the lowest clear local minimum from 390 to 750 nm, and its place is only rough.", "The lowest plasmon is taken as the first energy at which ε₁ rises through zero with an ε₂ under 2, or under 5 if that zero is sharp. The strongest peak of energy loss can lie far higher. Over 8 eV ε₁ often grazes zero, so the plasmon can be many eV wide, and another zero could have counted. Its energy hasn't been tested against measurement."], "values": {"unscreened_plasma_energy_of_free_electrons_eV": 4.52, "least_unscreened_plasma_energy_over_polarisations_eV": 4.35, "polarisation_of_plasmon_and_onset": "along c", "lowest_plasmon_eV": 10.95, "interband_onset_eV": null, "reflectance_percent": {"450 nm": 39, "550 nm": 46, "633 nm": 55, "650 nm": 56}, "permittivity_at_633_nm": {"ε1": -3.5, "ε2": 16}, "dip_in_reflectance": {"wavelength_nm": 450, "reflectance_percent": 39}, "interband_ε2": {"0.5 eV": 66, "0.75 eV": 38, "1 eV": 33, "1.25 eV": 23, "1.5 eV": 18, "2 eV": 15, "3 eV": 13, "5 eV": 11}, "plasmonic_quality_−ε1/ε2_at_633_nm": 0.22, "colour_CIELAB": {"L*": 75, "a*": 4, "b*": 9, "C*": 9}, "sunlight_absorbed_by_an_opaque_piece_percent": 42, "daylight_through_a_10_nm_film_percent": 33, "width_of_hyperbolic_range_eV": 0.0, "absorption_of_a_small_sphere_in_water_um2_per_um3": {"400 to 700 nm": 16, "700 to 1350 nm": 6.1}, "mean_interband_ε2_from_800_to_2500_nm": 33}, "structure": {"cell": {"a": 4.565, "c": 6.525}, "sites": [["Sc", "4i", 0, 0.5, 0.2374], ["Ru", "1a", 0, 0, 0], ["Ru", "1b", 0, 0, 0.5], ["Ru", "1c", 0.5, 0.5, 0], ["Ag", "1d", 0.5, 0.5, 0.5]], "relaxed_in": "r²SCAN", "starting_structure": "a guess, made by putting other elements into a known structure and scaling its cell"}, "ground_state": {"method": "r²SCAN", "program": "dft", "energy_above_hull_meV_per_atom": 10, "magnetic_order": "none"}, "notes_on_the_results": {"notes": ["The free electrons' plasma energy is 4.52 eV (4.3 across c and 4.8 along c). The plasmon is given for light polarised along c, where the crystal conducts best. That polarisation's ε₁ first rises through zero at 2.24 eV, but with an ε₂ of 11 that is too damped to count as a plasmon. The lowest zero that is sharp, or has little loss, is the plasmon at 10.95 eV.", "Up to 8 eV, the mean ε₂ of the transitions between bands has a local peak of 18 at 4.2 eV. For light polarised along c, the ε₂ of the transitions between bands is already over 1 at 0.3 eV, the lowest energy that is looked at, so no onset is given. A clear window, in which it stays under 1 just above the plasmon, is looked for only where the plasmon lies under 5 eV.", "Between 0.5 and 5 eV, a small sphere of it in water absorbs with its most prominent peak at 2.55 eV, where its cross-section for each volume is 19 μm² per μm³ and ε is 1.8 + 12i for the polarisation that absorbs most. By 5 eV that cross-section has risen further, to 48. The sphere's plasmon needs ε₁ near −3.5 and a small ε₂.", "From 4.02 eV to 4.12 eV, ε₁ is negative for one polarisation and positive for another. But to count as hyperbolic it has to be larger in size than ε₂ in both, and no such range is 0.05 eV wide. Within that stretch it comes nearest at 4.07 eV, where ε is −0.35 + 17i across c and 0.29 + 17i along c."]}, "run_times": {"this_property": ["r²SCAN single point with independent-particle optics (8 atoms, 490 k-points, 245-point k-mesh for the optics, 133 bands, k·p interpolation between the k-points): 65 s on 4 vCPUs (Intel Xeon)."]}}